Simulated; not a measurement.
{"formula": "NaMnVSe3", "space_group": "P2_1/m", "property": "effective masses", "method": {"name": "r²SCAN without spin–orbit coupling or phonons, as the bare bands' conductivity masses, averaged over each edge's carriers at 300 K", "program": "The DFT code and BoltzTraP2 26.3.1"}, "notes": ["A carrier's mass is the harmonic mean over directions.", "The distance to the next band is the least at one k-point, among the states within 0.1 eV of the edge.", "The moments are held in their order, which a real crystal may have lost at 300 K. Another order, even of nearly the same energy, can halve or double a heavy mass.", "Values are capped at 50 mₑ. A heavier mass is only rough, and the interpolation's noise can make it far too light.", "The remaining notes are on the crystal's structure and ground state.", "r²SCAN can choose the wrong magnetic order, or give one to a crystal that really has none."], "caution": "Some of these results are doubtful; see the notes after them.", "values": {"electron_mass_mₑ": 3.3, "electron_masses_by_direction_mₑ": {"at 5° from c": 2.4, "along b": 3.1, "at 5° from the normal to the bc plane": 6.4}, "electron_density_of_states_mass_mₑ": 2.2, "effective_density_of_conduction_states_at_300_K_per_cm3": 8.3e+19, "distance_to_the_next_conduction_band_of_its_spin_eV": 0.09, "hole_mass_mₑ": 0.88, "hole_masses_by_direction_mₑ": {"along b": 0.3, "along [101]": 37, "at 9° from [10−1]": "over 50"}, "hole_density_of_states_mass_mₑ": 3.1, "effective_density_of_valence_states_at_300_K_per_cm3": 1.4e+20, "distance_to_the_next_valence_band_of_its_spin_eV": 0.16}, "structure": {"cell": {"a": 8.018, "b": 3.842, "c": 9.192, "beta": 108.26}, "sites": [["Na", "2e", 0.3085, 0.25, 0.271], ["Mn", "2e", 0.4151, 0.25, 0.8905], ["V", "2e", 0.8513, 0.25, 0.3808], ["Se", "2e", 0.3724, 0.25, 0.618], ["Se", "2e", 0.7384, 0.25, 0.036], ["Se", "2e", 0.953, 0.25, 0.6598]], "relaxed_in": "r²SCAN", "starting_structure": "a calculated one from the Open Quantum Materials Database"}, "ground_state": {"method": "r²SCAN", "program": "dft", "energy_above_hull_meV_per_atom": 36, "magnetic_order": "antiferromagnetic"}, "notes_on_the_results": {"notes": ["Holes: 0.30 mₑ along b, 37.3 along [101] and 720 at 9° from [10−1], with a harmonic mean of 0.88. Their density-of-states mass, with all bands and valleys, is 3.12 mₑ. At the edge's own wavevector, the next band of its spin lies 0.21 eV lower. Among the states within 0.1 eV of the edge, that vertical distance falls to about 0.16 eV.", "The real crystal may be a metal, without these band edges.", "The magnetic cell is twice as large as the crystal's primitive cell. That folds the bands, so the next band can be the same one, brought from another wavevector.", "The remaining notes are on the crystal's structure and ground state.", "The crystal's relaxation moved far from the starting structure.", "Calculated moments can open a gap as narrow as this crystal's in one that is really a metal, as r²SCAN's do in TaSe₂, though a real gap may also be wider."], "on_the_method": {"known_error": "We have no test on magnets or on bands as narrow as its electrons', whose masses depend strongly on the functional, and whose real carriers often hop as small polarons."}}, "run_times": {"this_property": ["r²SCAN single point with band energies, 7 runs (24 atoms, 80 k-points, spin-polarised): from 36 s (bands at 1 k-point) to 3.0 min (bands at 320 k-points) on 16 vCPUs, summing to 11 min.", "BoltzTraP2, band interpolation and Boltzmann transport (24 atoms, 12 bands, 598 irreducible k-points): 26 s on 4 vCPUs (AMD EPYC).", "Together these used 2.9 vCPU-hours."]}}